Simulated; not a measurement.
{"formula": "PtSnSe", "space_group": "Pca2_1", "property": "point defect", "of": {"defect": "N on Se's site"}, "method": {"name": "HSE06 supercell at one k-point, with the atoms held where r²SCAN left them after a search in PBEsol, and corrected for its size", "program": "VASP 6.6.1, with our DFT code for the band gap and the permittivities, our DFT code for the step to the valence-band top, and pydefect 0.10.1 for the correction", "known_error": "Only two deep acceptors' levels were checked, which were 0.06 and 0.13 eV deeper than measured. Any check of this hybrid's levels against measurement, here or in the notes, used r²SCAN's step from the supercell's highest filled level to the valence-band top. None was repeated with the hybrid's own step, which is used here. That step is calculated in our DFT code, and is taken to be the same in VASP."}, "notes": ["Charges from +3 to −1 were calculated, in a supercell of 48 atoms whose images lie 10.9 Å apart. There, at one mean-value k-point, away from Γ, VASP relaxed 15 defect structures with PBEsol, and then, with r²SCAN, the best at each charge that the defect held. A relaxation stops, often at its first step in the second functional, once it is predicted to gain under 4 meV more in the first or 8 meV in the second, and that gain is counted. One that runs out of steps may have up to 50 meV left. The size correction (after Kumagai and Oba) uses a static permittivity of 25 to 29 by axis.", "Only the nearest neighbours are listed, so longer bonds may be left out."], "caution": "The crystal's structure or ground state is in some doubt; see the notes after the results.", "structure": {"cell": {"a": 6.319, "b": 6.335, "c": 6.297}, "sites": [["Pt", "4a", 0.0009, 0.2457, 0], ["Sn", "4a", 0.1207, 0.6276, 0.1201], ["Se", "4a", 0.1223, 0.1286, 0.3783]], "relaxed_in": "r²SCAN", "starting_structure": "a calculated one from the Materials Cloud three-dimensional crystals database, as copied in the data set Massive Atomic Diversity"}, "values": {"host_band_gap_eV": 0.64, "stable_charges": null, "transition_levels": [{"charges": "0/-1", "above_valence_band_eV": 0.46, "below_conduction_band_eV": 0.19}]}, "ground_state": {"method": "r²SCAN", "program": "our DFT code", "energy_above_hull_meV_per_atom": 0, "magnetic_order": "none"}, "notes_on_the_results": {"notes": ["VASP then ran HSE06 on three of the defect's structures and on the perfect cell, with the atoms held. Those are the states that were stable in r²SCAN or might become so, and the hybrid hasn't tested any other charge. The valence-band top is the perfect cell's highest level, moved by HSE06's own step from its k-point to the true top, and the gap of 0.6 eV is HSE06's by our DFT code. These values leave out spin–orbit coupling, which hardly changes the ground state's gap. The step from the perfect cell's highest filled level to the valence-band top is 0.43 eV, by two HSE06 runs in our DFT code on r²SCAN's structures: the perfect supercell at its one k-point, and the crystal's own cell on a k-mesh. Having only one k-point shifts that level, usually downwards through the exact exchange, and counting the step from it cancels that error.", "The level (0/−1) lies 0.46 eV above the valence-band top and 0.19 eV below the conduction-band bottom. It isn't known whether the defect can turn positive.", "Counting from the valence-band top, the study from r²SCAN's energies, in the same gap, has (0/−1) at 0.39 eV.", "At a charge of −1, it has 1 Sn at 2.14 Å and 3 Pt at 2.42 to 2.48 Å, where Se had 3 Pt at 2.61 Å and 1 Sn at 2.66 Å. At a charge of 0, with one unpaired electron and 71% of the atoms' spin on one N, it has 1 Sn at 2.19 Å and 2 Pt at 2.20 to 2.24 Å, where Se had 3 Pt at 2.61 Å and 1 Sn at 2.66 Å (of which 1 Pt is now 3.37 Å away), and lies 0.7 Å off the site.", "With two or more holes, this defect may have a lower structure than the search found, since the atoms around it can then bond or move in more ways than were tried. So the values that this is likeliest to change aren't given, and the others are for the structures that were found.", "The remaining notes are on the crystal's structure and ground state.", "In r²SCAN, a gap as narrow as this crystal's is often half the real one, or less."]}, "run_times": {"this_property": ["Our DFT code, r²SCAN single point (12 atoms, 36 k-points): 12 s on 4 vCPUs (AMD EPYC).", "Our DFT code, HSE06 single point with band energies, 2 runs (12 atoms, 54 k-points): 1.8 min (bands at 1 k-point) and 2.9 min (bands at 6 k-points) on 16 vCPUs (AMD EPYC).", "Our DFT code, HSE06 single point (12 atoms, 54 k-points): 75 s on 16 vCPUs (AMD EPYC).", "Our DFT code, r²SCAN single point with band energies (12 atoms, 5×5×5 k-mesh, bands at 4 k-points): 19 s on 4 vCPUs (AMD EPYC).", "Our DFT code, r²SCAN DFPT Γ-point phonons, permittivity and Born charges with their ground state (12 atoms, 150 k-points, 576-point k-mesh for the density and further k-points of its own for the field's response): 5.6 min on 16 vCPUs (AMD EPYC).", "pydefect, finite-size charge corrections, 18 runs: 2 to 3 s each on 4 vCPUs, summing to 39 s.", "Our DFT code, HSE06 single point of the perfect supercell for the step to the valence-band top (48 atoms, 1 k-point): 68 s on 16 vCPUs (Intel Xeon).", "Our DFT code, HSE06 single point with band edges for the step to the valence-band top (12 atoms, 64 k-points): 52 s on 16 vCPUs (Intel Xeon).", "Its runs, timed or not, include those on the perfect crystal, and the semilocal search for the defect's structures."]}}